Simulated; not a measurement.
{"formula": "Co4Ir5", "space_group": "Immm", "property": "electric field gradients and quadrupole couplings", "method": {"name": "r²SCAN", "program": "dft", "known_error": "These runs use the DFT code's usual PAW data, as the ground state did."}, "notes": ["The gradients are for atoms at rest. Vzz is the tensor's principal value of largest size. A coupling is the size of eQVzz/h, for the isotope's tabulated quadrupole moment Q (Stone, IAEA, INDC(NDS)-0833, 2021). A site's number counts its element's sites in the structure's order.", "Spin–orbit coupling is left out, which can move the gradients at and beside Ir. In our tests it moved some heavy elements' by next to nothing, and Bi's in Bi₂Se₃ by over half.", "The gradients are those of the magnetic state, whose order, uneven filling of the orbitals or slight distortion can give a site a gradient or an asymmetry that the structure's symmetry forbids. Where it makes a site's atoms differ, the largest is given. An NQR line leaves out the hyperfine field of that order, which would split it.", "The remaining notes are on the crystal's structure and ground state.", "r²SCAN puts the magnetic metals Cr, Fe and Co too low in energy beside many of their compounds, so one that has been made can seem unstable, most of all where that element is among its competing phases.", "r²SCAN can give a metal moments that are too large, or that the real one lacks, and can choose the wrong order."], "caution": "Some of these results are doubtful; see the notes after them.", "values": {"sites": {"Co": {"Vzz_1e21_V_per_m2": -2.5, "asymmetry": 0.18, "isotope": "59Co", "quadrupole_coupling_size_MHz": 25.4, "highest_NQR_line_MHz": 5.42}, "Ir1": {"Vzz_1e21_V_per_m2": 10.3, "asymmetry": 0.39, "Vzz_axis": "along c", "isotope": "191Ir", "quadrupole_coupling_size_MHz": 203, "highest_NQR_line_MHz": 104}, "Ir2": {"Vzz_1e21_V_per_m2": -3.25, "asymmetry": 0.69, "Vzz_axis": "along a (towards a neighbouring Ir)", "isotope": "191Ir", "quadrupole_coupling_size_MHz": 64.2, "highest_NQR_line_MHz": 34.6}, "Ir3": {"Vzz_1e21_V_per_m2": -4.32, "asymmetry": 0.42, "Vzz_axis": "along a (towards a neighbouring Ir)", "isotope": "191Ir", "quadrupole_coupling_size_MHz": 85.2, "highest_NQR_line_MHz": 43.9}}}, "structure": {"cell": {"a": 2.665, "b": 7.925, "c": 10.971}, "sites": [["Co", "8l", 0, 0.3357, 0.334], ["Ir", "2a", 0, 0, 0], ["Ir", "4g", 0, 0.3286, 0], ["Ir", "4i", 0, 0, 0.3275]], "relaxed_in": "r²SCAN", "starting_structure": "a calculated one from the Alexandria database"}, "ground_state": {"method": "r²SCAN", "program": "dft", "energy_above_hull_meV_per_atom": 71, "magnetic_order": "antiferromagnetic"}, "notes_on_the_results": {"notes": ["At Ir2, a coarser mesh of k-points changes the gradient by 7%.", "By Löwdin's projections in the DFT code, Ir1's d orbitals hold 7.98 electrons, and dxy + dx²−y² − (dxz + dyz)/2 − dz² is −0.10, with z along the axis of Vzz; Ir2's d orbitals hold 7.94 electrons, and dxy + dx²−y² − (dxz + dyz)/2 − dz² is +0.03, with z along the axis of Vzz; Ir3's d orbitals hold 7.96 electrons, and dxy + dx²−y² − (dxz + dyz)/2 − dz² is +0.09, with z along the axis of Vzz. These counts move charge from anions to cations, so they compare only between sites with like neighbours, and to about 0.03 electron. A positive imbalance makes Vzz more positive, but uneven p orbitals, which aren't counted, often outweigh it.", "The gradient at Ir1, Ir2 and Ir3 is less sure than the known error says.", "At Co, a coarser mesh of k-points may change the gradient by up to a quarter, or by 0.04 × 10²¹ V/m² where it is small."]}, "run_times": {"this_property": ["r²SCAN single point with electric field gradients (18 atoms, 840 k-points, spin-polarised): 3.0 min on 16 vCPUs (Intel Xeon).", "r²SCAN single point with electric field gradients on a coarser k-mesh as a check (18 atoms, 420 k-points, spin-polarised): 1.9 min on 16 vCPUs (Intel Xeon).", "r²SCAN single point (18 atoms, 420 k-points, spin-polarised): 1.9 min on 16 vCPUs (AMD EPYC).", "Together these used 1.8 vCPU-hours."]}}